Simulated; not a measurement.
{"material": "Cmcm NiB(010) on P4/mmm FePd(001)", "family": "joints between two conductors", "design": {"substrate": "FePd", "film": "NiB", "fit": 1}, "method": "One abrupt interface between two stoichiometric slabs in vacuum, at 0 K, with the film strained to the substrate. Indices are on the axes of each space group's standard setting. Each crystal was relaxed beforehand in r²SCAN+rVV10 in VASP. The learned potential PET-MAD ranked its faces and endings, and with D3 chose the arrangement, and but for magnetic metals and some other magnets set the film's thinning and inner displacements and each slab's far face, which DFT holds as they are. r²SCAN+rVV10 in our DFT code (PAW, 480 eV, dipole correction) relaxed up to 6 Å on each side of the interface, and the same atoms of each slab alone, for up to three pairs of endings. The values are those of the pair with the highest work of separation less the cost of its two cuts, which is the potential's less what the bare slabs gain in DFT.", "check_against_measurements": {"summary": "The works were compared with published values for 30 pairs. The 6 pairs of solid elements, whose values rest on estimated surface energies, were 0.27 J/m² off (root mean square), but the 24 of a metal on a carbide, nitride or boride, mostly measured as liquid drops and then raised by 28% (the median by which the solid metals' calculated surface energies exceed their liquids' measured surface tensions), were 1.3 J/m² too high on average, and their differences hardly beat predicting none (1.15 against 1.26 J/m²). The work functions of 41 faces, nearly all of elements, were 0.31 eV off, and 0.11 eV too low on average. Works between other compounds, and the distance, are unchecked. About a fifth of the library was added after this comparison: most of its magnets, ordered alloys and semimetals, every crystal of over 24 atoms, and those with Pr, Nd or a noble gas.", "properties": {"work of separation": {"bar": "missed, with an error in a change of 1.18 J/m², against a bar of 0.45 and 1.44 for predicting no change", "least_change_taken_as_resolved": "1.45 J/m²"}, "contact potential": {"bar": "missed, with an error in a change of 0.41 eV, against a bar of 0.30 and 0.82 for predicting no change", "least_change_taken_as_resolved": "0.45 eV"}}}, "warnings": ["r²SCAN often makes a magnetic metal's moments too large, as it may FePd's.", "Nothing tests how far the two crystals would react in time, or whether this interface could be grown. Other faces, endings or oxygen contents can give very different values."], "caution": "Some of these results are doubtful; see the notes after them.", "substrate": {"formula": "FePd", "space_group": "P4/mmm", "lattice_lengths_A": [2.7, 2.7, 3.721], "face": "(001)", "cells_in_the_ending": 1, "outer_planes_before_relaxing": "Fe, Pd at 1.9 Å", "on_the_relaxed_bare_face": "each element's outermost atom lies at a depth of 0.0 Å for Fe and 1.8 Å for Pd", "bare_work_function_eV": 4.46}, "film": {"formula": "NiB", "space_group": "Cmcm", "lattice_lengths_A": [2.908, 7.304, 2.959], "face": "(010)", "cells_in_the_ending": 1, "outer_planes_before_relaxing": "Ni, B at 0.6 Å, B at 1.6 Å, Ni at 2.1 Å", "on_the_relaxed_bare_face": "each element's outermost atom lies at a depth of 0.0 Å for Ni and 0.4 Å for B", "note": "The lattice lengths are the unstrained crystal's, and the bare levels the strained film's.", "bare_work_function_eV": 5.09}, "fit": "4 cells of NiB(010) on 5 of FePd(001), with [001] along [120], in 36.4 Å² and 88 atoms; the film is strained by +3.8% and +2.0% in the plane and −1.9% along its normal", "values": {"work_of_separation_J_per_m2": 3.83, "shortest_distance_across_A": 2.12, "contact_potential_eV": 0.63}, "standard_errors": {}, "definitions": {"work_of_separation_J_per_m2": "The energy to part the interface into two relaxed slabs, with the film still strained.", "shortest_distance_across_A": "The shortest distance between an atom of the substrate and one of the film.", "contact_potential_eV": "The film's work function less the substrate's, on the bare faces that join."}, "search": ["the learned potential PET-MAD, with D3's dispersion, relaxed 32 placings of 2 pairs of endings, and has a work of separation of 5.19 J/m² for this one", "FePd ends, before relaxing and in one cell of its face, in Fe, Pd at 1.9 Å", "NiB ends, before relaxing and in one cell of its face, in Ni, B at 0.6 Å, B at 1.6 Å, Ni at 2.1 Å", "the potential has no spin, and was given Cr in place of Fe", "in the search, magnetic FePd kept its bulk's structure throughout"], "other_endings": [], "bonding": "shortest distance across 2.12 Å (B–Fe, the film's atom first); contacts within 1.17 times their covalent radii and 0.7 Å of both atoms' shortest: B–Fe 13.7 per nm² at 2.12–2.18 Å, Ni–Fe 32.9 per nm² at 2.32–2.80 Å", "magnetism": ["bulk FePd is ferromagnetic, with 3.2 µB on Fe and 3.5 µB for each formula unit, which came lowest from 6 collinear starts in VASP's r²SCAN before it was relaxed, by 87 meV for each magnetic atom; longer and non-collinear orders weren't tried, and the real crystal's may differ", "in our DFT code's spheres, which differ from VASP's, its magnetic atoms nearest the interface have 2.8 to 3.0 µB on Fe, against 3.3 µB on Fe at the bare face; inside the slab they have 3.2 to 3.3 µB on Fe", "with spins started as in the bulk, the joined cell has 69.0 µB, and its parts 70.0"], "moments_of_the_structures_atoms_bohr_magnetons": [0.3, 3.32, 0.39, 3.26, 0.38, 3.24, 0.38, 2.83, 0.3, 3.32, 0.39, 3.25, 0.38, 3.26, 0.38, 2.95, 0.3, 3.32, 0.38, 3.25, 0.38, 3.26, 0.38, 2.88, 0.3, 3.32, 0.38, 3.25, 0.38, 3.26, 0.33, 2.88, 0.3, 3.32, 0.38, 3.25, 0.38, 3.26, 0.38, 2.95, 0.0, 0.0, 0.0, 0.0, -0.0, -0.0, -0.0, -0.0, -0.01, 0.0, -0.01, 0.13, 0.01, 0.0, 0.0, 0.0, 0.0, -0.0, -0.0, -0.0, -0.01, 0.0, -0.04, 0.11, 0.0, 0.0, 0.0, 0.0, 0.0, -0.0, -0.0, -0.0, -0.01, -0.0, -0.17, 0.11, 0.01, 0.0, 0.0, 0.0, 0.0, -0.0, -0.0, -0.0, -0.01, -0.0, -0.02, 0.13], "structure": {"cell_A": [[2.7, 5.4, 0.0], [-5.4, 2.7, 0.0], [0.0, 0.0, 38.4]], "symbols": "Pd Fe Pd Fe Pd Fe Pd Fe Pd Fe Pd Fe Pd Fe Pd Fe Pd Fe Pd Fe Pd Fe Pd Fe Pd Fe Pd Fe Pd Fe Pd Fe Pd Fe Pd Fe Pd Fe Pd Fe Ni B B Ni Ni B B Ni Ni B B Ni Ni B B Ni Ni B B Ni Ni B B Ni Ni B B Ni Ni B B Ni Ni B B Ni Ni B B Ni Ni B B Ni Ni B B Ni", "substrate_atoms": 40, "positions_from_the_learned_potential_A": [[-1.35, 4.05, 7.26], [-2.7, 2.7, 9.12], [-1.35, 4.05, 10.98], [-2.7, 2.7, 12.84], [-1.35, 4.05, 14.7], [-2.7, 2.7, 16.57], [-1.35, 4.05, 18.43], [-2.7, 2.7, 20.29], [-1.35, 6.75, 7.26], [-2.7, 5.4, 9.12], [-1.35, 6.75, 10.98], [-2.7, 5.4, 12.84], [-1.35, 6.75, 14.7], [-2.7, 5.4, 16.57], [-1.35, 6.75, 18.43], [-2.7, 5.4, 20.29], [-4.05, 4.05, 7.26], [0.0, 0.0, 9.12], [-4.05, 4.05, 10.98], [0.0, 0.0, 12.84], [-4.05, 4.05, 14.7], [0.0, 0.0, 16.57], [-4.05, 4.05, 18.43], [0.0, 0.0, 20.29], [1.35, 4.05, 7.26], [-0.0, 2.7, 9.12], [1.35, 4.05, 10.98], [-0.0, 2.7, 12.84], [1.35, 4.05, 14.7], [-0.0, 2.7, 16.57], [1.35, 4.05, 18.43], [-0.0, 2.7, 20.29], [-1.35, 1.35, 7.26], [-0.0, 5.4, 9.12], [-1.35, 1.35, 10.98], [-0.0, 5.4, 12.84], [-1.35, 1.35, 14.7], [-0.0, 5.4, 16.57], [-1.35, 1.35, 18.43], [-0.0, 5.4, 20.29], [-0.0, 4.72, 31.14], [-0.68, 6.75, 30.75], [-1.36, 5.4, 29.77], [-2.04, 7.42, 29.16], [-1.36, 5.4, 27.7], [-2.03, 7.42, 27.14], [-2.72, 6.08, 26.17], [-0.68, 6.74, 25.63], [0.08, 4.73, 24.14], [-0.62, 6.69, 23.61], [-1.35, 5.4, 22.47], [-1.93, 7.29, 22.2], [-1.35, 2.02, 31.14], [-2.03, 4.05, 30.75], [-2.71, 2.7, 29.77], [-3.39, 4.72, 29.16], [-2.71, 2.7, 27.7], [-3.38, 4.73, 27.14], [-4.06, 3.37, 26.18], [-2.04, 4.07, 25.63], [-1.34, 2.07, 24.17], [-2.09, 4.12, 23.61], [-2.7, 2.7, 22.53], [-3.51, 4.57, 22.19], [-2.7, 6.07, 31.14], [2.02, 5.4, 30.75], [1.34, 4.05, 29.77], [0.66, 6.07, 29.16], [1.34, 4.05, 27.7], [0.67, 6.08, 27.14], [-0.0, 4.73, 26.17], [2.03, 5.4, 25.62], [-2.79, 6.07, 24.14], [2.06, 5.38, 23.57], [1.35, 4.05, 21.02], [0.8, 6.24, 22.19], [-4.05, 3.37, 31.14], [0.67, 2.7, 30.75], [-0.01, 1.35, 29.77], [-0.69, 3.37, 29.16], [-0.01, 1.35, 27.7], [-0.68, 3.38, 27.14], [-1.36, 2.03, 26.19], [0.65, 2.7, 25.62], [-4.07, 3.33, 24.17], [0.62, 2.72, 23.57], [-0.0, 1.35, 22.43], [-0.78, 3.51, 22.2]], "relaxed_positions_A": [[-1.35, 4.05, 7.26], [-2.7, 2.7, 9.12], [-1.35, 4.05, 10.98], [-2.7, 2.7, 12.84], [-1.35, 4.05, 14.7], [-2.7, 2.7, 16.55], [-1.36, 4.02, 18.44], [-2.7, 2.7, 20.5], [-1.35, 6.75, 7.26], [-2.7, 5.4, 9.12], [-1.35, 6.75, 10.98], [-2.7, 5.4, 12.84], [-1.35, 6.75, 14.7], [-2.68, 5.4, 16.57], [-1.34, 6.78, 18.44], [-2.58, 5.5, 20.24], [-4.05, 4.05, 7.26], [0.0, 0.0, 9.12], [-4.05, 4.05, 10.98], [0.0, 0.0, 12.84], [-4.05, 4.05, 14.7], [0.0, 0.01, 16.57], [-4.02, 4.04, 18.42], [-0.14, 0.14, 20.26], [1.35, 4.05, 7.26], [0.0, 2.7, 9.12], [1.35, 4.05, 10.98], [0.0, 2.7, 12.84], [1.35, 4.05, 14.7], [-0.0, 2.69, 16.57], [1.35, 4.05, 18.4], [0.13, 2.56, 20.26], [-1.35, 1.35, 7.26], [0.0, 5.4, 9.12], [-1.35, 1.35, 10.98], [0.0, 5.4, 12.84], [-1.35, 1.35, 14.7], [-0.02, 5.4, 16.57], [-1.38, 1.36, 18.42], [-0.12, 5.3, 20.24], [0.0, 4.73, 31.2], [-0.68, 6.75, 30.81], [-1.35, 5.4, 29.83], [-2.03, 7.43, 29.22], [-1.36, 5.4, 27.76], [-2.03, 7.43, 27.2], [-2.7, 6.08, 26.24], [-0.67, 6.76, 25.67], [0.03, 4.73, 24.23], [-0.64, 6.72, 23.62], [-1.35, 5.4, 22.61], [-2.06, 7.28, 22.22], [-1.35, 2.03, 31.2], [-2.03, 4.05, 30.81], [-2.7, 2.7, 29.83], [-3.38, 4.73, 29.22], [-2.71, 2.7, 27.76], [-3.38, 4.73, 27.2], [-4.05, 3.38, 26.24], [-2.04, 4.04, 25.67], [-1.33, 2.04, 24.18], [-2.06, 4.08, 23.62], [-2.7, 2.7, 22.62], [-3.49, 4.75, 22.24], [-2.7, 6.08, 31.2], [2.02, 5.4, 30.81], [1.35, 4.05, 29.83], [0.67, 6.08, 29.22], [1.34, 4.05, 27.76], [0.67, 6.08, 27.2], [-0.0, 4.73, 26.24], [2.04, 5.41, 25.67], [-2.73, 6.07, 24.23], [2.06, 5.38, 23.64], [1.35, 4.05, 21.27], [0.78, 6.06, 22.24], [-4.05, 3.38, 31.2], [0.67, 2.7, 30.81], [-0.0, 1.35, 29.83], [-0.68, 3.38, 29.22], [-0.01, 1.35, 27.76], [-0.68, 3.38, 27.2], [-1.35, 2.03, 26.24], [0.66, 2.7, 25.67], [-4.07, 3.36, 24.18], [0.63, 2.73, 23.64], [-0.0, 1.35, 22.48], [-0.65, 3.52, 22.22]], "largest_force_eV_per_A": 0.06}, "notes_on_the_results": {"warnings": ["The joined cell has rearranged, moving an atom of B in NiB by 1.4 Å, and another search could end elsewhere.", "The crystals have begun to react or mix, and the values include that. These atoms have lost at least half of their shortest bonds to their own crystal, and are bonded to the other: 1 B of NiB (from B to Fe)."]}, "run_times": ["structure search with the learned potential PET-MAD and D3 (88 atoms): 124 s on 16 vCPUs (AMD EPYC).", "r²SCAN+rVV10 relaxation of a slab in our DFT code, 3 runs (40 to 88 atoms): 53 to 2,299 s each on 16 vCPUs (AMD EPYC).", "r²SCAN+rVV10 single point of a slab in our DFT code, 3 runs (40 to 88 atoms): 51 to 662 s each on 16 vCPUs (AMD EPYC, Intel Xeon)."]}